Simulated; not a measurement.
{"formula": "SrPd4CuSb2", "space_group": "R-3m", "property": "Mössbauer parameters", "of": {"nucleus": "121Sb"}, "method": {"name": "r²SCAN", "program": "dft", "known_error": "In our tests its isomer shifts missed 16 measured ones by 0.5 mm/s on average, and its quadrupole couplings missed 83 measured ones of various elements, three of them Sb's, by 10% in the median."}, "notes": ["The parameters are for atoms at rest. Velocities are for the γ ray of 37.13 keV. The coupling is eQVzz, for the ground level's tabulated quadrupole moment Q of −543 mb (Stone, IAEA, INDC(NDS)-0833, 2021).", "The isomer shift is against InSb, from the density at the nucleus by a straight line that is fitted to the measured shifts of 16 sites. In our tests that line put InSb itself at +0.47 mm/s, and not at zero. How well it ranks similar crystals hasn't been tested.", "Spin–orbit coupling is left out, which can move the gradients at and beside Sb. In our tests it moved some heavy elements' by next to nothing, and Bi's in Bi₂Se₃ by over half."], "structure": {"cell": {"a": 4.463, "c": 27.493}, "sites": [["Sr", "3a", 0, 0, 0], ["Pd", "6c", 0, 0, 0.1396], ["Pd", "6c", 0, 0, 0.4093], ["Cu", "3b", 0, 0, 0.5], ["Sb", "6c", 0, 0, 0.2401]], "relaxed_in": "r²SCAN", "starting_structure": "a calculated one from the Alexandria database"}, "values": {"sites": {"Sb": {"isomer_shift_mm_per_s": 1.56, "quadrupole_coupling_mm_per_s": null}}}, "ground_state": {"method": "r²SCAN", "program": "dft", "energy_above_hull_meV_per_atom": 98, "magnetic_order": "none"}, "notes_on_the_results": {"notes": ["At Sb the calculation gives a quadrupole coupling eQVzz of −0.13 mm/s, from Vzz = +0.30 along c (towards a neighbouring Pd) and η = 0 (a coarser mesh of k-points changes it by 0.14 mm/s), with Vzz in 10²¹ V/m². The mesh changes the quadrupole coupling by more than its size, so it isn't given as a value.", "By Löwdin's projections, Sb's valence shell holds 1.52 s and 3.52 p electrons, of which the p orbital along the axis of Vzz holds 1.21 electrons, and the two across it 1.15 each on average. These counts move charge from anions to cations, so they compare only between sites with like neighbours, and to about 0.03 electron. In our tests an imbalance of under 0.2 electron followed the gradient poorly. In a few test crystals an s electron was worth about −19 mm/s of shift, and a p electron +1."]}, "run_times": {"this_property": ["r²SCAN single point with electric field gradients, 2 runs (8 atoms): 16 s (1,372 k-points) and 25 s (2,700 k-points) on 16 vCPUs (Intel Xeon).", "r²SCAN single point (8 atoms, 722 k-points): 52 s on 4 vCPUs (Intel Xeon).", "Together these used 14 vCPU-minutes."]}}